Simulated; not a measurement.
{"formula": "Zr5Sn3S", "space_group": "P6_3/mcm", "property": "Mössbauer parameters", "of": {"nucleus": "119Sn"}, "method": {"name": "r²SCAN", "program": "dft", "known_error": "In our tests its isomer shifts missed 27 measured ones by 0.12 mm/s on average, and its splittings were typically a quarter off, and too large for tin(II)."}, "notes": ["The parameters are for atoms at rest. Velocities are for the γ ray of 23.87 keV. The splitting has the sign of eQVzz, for the excited level's tabulated quadrupole moment Q of −132 mb (Stone, IAEA, INDC(NDS)-0833, 2021).", "The isomer shift is against CaSnO₃ or SnO₂, from the density at the nucleus by a straight line that is fitted to the measured shifts of 27 sites. How well it ranks similar crystals hasn't been tested.", "Spin–orbit coupling is left out, which can move the gradients at and beside Sn. In our tests it moved some heavy elements' by next to nothing, and Bi's in Bi₂Se₃ by over half."], "structure": {"cell": {"a": 8.556, "c": 5.989}, "sites": [["Zr", "4d", "1/3", "2/3", 0], ["Zr", "6g", 0.2522, 0, 0.25], ["Sn", "6g", 0.6004, 0, 0.25], ["S", "2b", 0, 0, 0]], "relaxed_in": "r²SCAN", "starting_structure": "a calculated one from the Materials Project"}, "values": {"sites": {"Sn": {"isomer_shift_mm_per_s": 1.69, "quadrupole_splitting_mm_per_s": -1.18, "Vzz_1e21_V_per_m2": 13.2, "asymmetry": 0.72, "Vzz_axis": "along c"}}}, "ground_state": {"method": "r²SCAN", "program": "dft", "energy_above_hull_meV_per_atom": 0, "magnetic_order": "none"}, "notes_on_the_results": {"notes": ["By Löwdin's projections, Sn's valence shell holds 1.33 s and 3.14 p electrons, of which the p orbital along the axis of Vzz holds 0.97 electrons, and the two across it 1.08 each on average. These counts move charge from anions to cations, so they compare only between sites with like neighbours, and to about 0.03 electron. In our tests an imbalance of under 0.2 electron followed the gradient poorly. In a few test crystals an s electron was worth about +3.6 mm/s of shift, and a p electron −0.4."]}, "run_times": {"this_property": ["r²SCAN single point with electric field gradients, 2 runs (18 atoms): 9 s (324 k-points) and 13 s (704 k-points) on 16 vCPUs.", "r²SCAN single point (18 atoms, 324 k-points): 14 s on 16 vCPUs (AMD EPYC).", "Together these used 9.6 vCPU-minutes."]}}